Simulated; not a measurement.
{"formula": "La4Au3Ge", "space_group": "Pmm2", "property": "magnetic moments under pressure", "method": {"name": "r²SCAN, from cells of slightly less and more volume with the shape and atoms relaxed, at 0 K", "program": "dft", "known_error": "In our tests of r²SCAN on three strongly magnetic metals, the net moment's fall with pressure was within 12% of the measured one in two of them, but three times too small in YFe₂, and in 29 crystals whose d ln m/d ln V was 1 or more, another meta-GGA found no magnetic order in half, and typically differed by a factor of two in the rest."}, "notes": ["The values leave out spin–orbit coupling."], "caution": "The crystal's structure or ground state is in some doubt; see the notes after the results.", "values": {"log_moment_slope_with_log_volume": null, "hydrostatic_bulk_modulus_GPa": 67.2}, "structure": {"cell": {"a": 4.183, "b": 4.658, "c": 11.426}, "sites": [["La", "1a", 0, 0, 0], ["La", "1b", 0, 0.5, 0.2678], ["La", "1c", 0.5, 0, 0.5019], ["La", "1d", 0.5, 0.5, 0.7777], ["Au", "1a", 0, 0, 0.72], ["Au", "1b", 0, 0.5, 0.5491], ["Au", "1c", 0.5, 0, 0.222], ["Ge", "1d", 0.5, 0.5, 0.0519]], "relaxed_in": "r²SCAN", "starting_structure": "a calculated one from the Alexandria database"}, "ground_state": {"method": "r²SCAN", "program": "dft", "energy_above_hull_meV_per_atom": 32, "magnetic_order": "ferromagnetic", "kind_of_order_is_decided_in_this_method": false}, "notes_on_the_results": {"notes": ["With 2% less and more volume (steps of 0.02 in ln V), and the shape and atoms relaxed, in the same magnetic order, the pressure changes by +1.40 and −1.29 GPa, which is a bulk modulus of 67.2 GPa. Each 1% of volume changes a by 0.31%, b by 0.35% and c by 0.35%.", "The moments are too weak for a slope, at 0.042 μB per atom. From the squeezed cell to the stretched one, the integral of the spin density's size is 0.043, 0.042 and 0.039 μB per atom.", "The remaining notes are on the crystal's structure and ground state.", "The magnetic order is undecided, since the lowest states are too close to rank with confidence. DFT often gives a metal weak moments that the real one lacks, so this one's may not be real.", "The moments vanish in a run with spin–orbit coupling, so the magnetic order that is given may exist only without it."]}, "run_times": {"this_property": ["r²SCAN relaxation in a fixed cell, 6 runs (8 atoms, 432 k-points, spin-polarised): from 64 s (1 step) to 2.2 min (4 steps) on 16 vCPUs (AMD EPYC), summing to 11 min."]}}